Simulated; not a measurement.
{"formula": "VFe6Sn", "space_group": "P4/mmm", "property": "electric field gradients and quadrupole couplings", "method": {"name": "r²SCAN", "program": "dft", "known_error": "In our tests on 74 crystals, none a known magnet or with a U, 83 quadrupole couplings lay typically 10% from the measured ones, but small ones can be far off, and in four salts with nearly degenerate d orbitals Fe's Mössbauer splittings were mostly 1.6 to 3 times too large."}, "notes": ["The gradients are for atoms at rest. Vzz is the tensor's principal value of largest size. A coupling is the size of eQVzz/h, for the isotope's tabulated quadrupole moment Q (Stone, IAEA, INDC(NDS)-0833, 2021). A site's number counts its element's sites in the structure's order.", "Spin–orbit coupling is left out, which can move the gradients at and beside Sn. In our tests it moved some heavy elements' by next to nothing, and Bi's in Bi₂Se₃ by over half.", "The gradients are those of the magnetic state, whose order, uneven filling of the orbitals or slight distortion can give a site a gradient or an asymmetry that the structure's symmetry forbids. Where it makes a site's atoms differ, the largest is given. An NQR line leaves out the hyperfine field of that order, which would split it.", "The remaining notes are on the crystal's structure and ground state.", "r²SCAN puts the magnetic metals Cr, Fe and Co too low in energy beside many of their compounds, so one that has been made can seem unstable, most of all where that element is among its competing phases. r²SCAN puts grey tin, the reference for Sn, about 0.1 eV per atom too far below white tin, the metal (against the real difference in Mehl et al., arXiv:2010.07168). So a metal's formation energy can be about 0.1 eV too high for each Sn atom, as our fit to measured intermetallics also finds, with a wide scatter. That changes its energy above the hull only where elemental Sn is a competing phase.", "r²SCAN can give a metal moments that are too large, or that the real one lacks, and can choose the wrong order."], "caution": "Some of these results are doubtful; see the notes after them.", "structure": {"cell": {"a": 4.189, "c": 5.904}, "sites": [["V", "1a", 0, 0, 0], ["Fe", "1b", 0, 0, 0.5], ["Fe", "1c", 0.5, 0.5, 0], ["Fe", "4i", 0, 0.5, 0.2329], ["Sn", "1d", 0.5, 0.5, 0.5]], "relaxed_in": "r²SCAN", "starting_structure": "a calculated one from the Open Quantum Materials Database"}, "values": {"sites": {"V": {"Vzz_1e21_V_per_m2": 0.52, "asymmetry": 0.0, "Vzz_axis": "along c", "isotope": "51V", "quadrupole_coupling_size_MHz": 0.654, "highest_NQR_line_MHz": 0.14}, "Fe1": {"Vzz_1e21_V_per_m2": -1.49, "asymmetry": 0.0}, "Fe2": {"Vzz_1e21_V_per_m2": 3.49, "asymmetry": 0.0}, "Fe3": {"Vzz_1e21_V_per_m2": -0.74, "asymmetry": 0.42}, "Sn": {"Vzz_1e21_V_per_m2": 1.16, "asymmetry": 0.0}}}, "ground_state": {"method": "r²SCAN", "program": "dft", "energy_above_hull_meV_per_atom": 86, "magnetic_order": "ferrimagnetic"}, "notes_on_the_results": {"notes": ["By Löwdin's projections, V's d orbitals hold 3.89 electrons, and dxy + dx²−y² − (dxz + dyz)/2 − dz² is −0.01, with z along the axis of Vzz. These counts move charge from anions to cations, so they compare only between sites with like neighbours, and to about 0.03 electron. A positive imbalance makes Vzz more positive, but uneven p orbitals, which aren't counted, often outweigh it.", "At Fe1, Fe2, Fe3 and Sn, a coarser mesh of k-points may change the gradient by up to a quarter, or by 0.04 × 10²¹ V/m² where it is small."]}, "run_times": {"this_property": ["r²SCAN single point with electric field gradients, 2 runs (8 atoms, spin-polarised): 35 s (1,792 k-points) and 79 s (3,872 k-points) on 16 vCPUs (AMD EPYC).", "r²SCAN single point (8 atoms, 864 k-points, spin-polarised): 2.0 min on 4 vCPUs (AMD EPYC).", "Together these used 38 vCPU-minutes."]}}